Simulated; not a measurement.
{"formula": "Ru2ZnB", "space_group": "Cmcm", "property": "orbital make-up of the electronic states", "method": {"name": "r²SCAN, with Löwdin's projections of the states", "program": "our DFT code", "known_error": "In our tests on 61 crystals, our DFT code and VASP agreed within 0.05 eV on a centre and 1 point on a share nine times in ten, but another choice of orbitals often changes a share by 10 to 60% of itself, and typically moves a centre by 0.1 eV, or by 0.3 for an early metal's d and 0.7 for a metal's p."}, "notes": ["Our DFT code projects the states on free atoms' orbitals, made orthogonal by Löwdin's method, and our own script averages over energy, so counts and shares are approximate.", "A shell's centre is the mean energy of the middle 80% of its filled states, over all its element's atoms, and its marks are the means around their 10% and 90% points. Its count includes its share of the bonds, so a formally empty shell has one too.", "In our tests against measurement (in arXiv:1505.05245 and arXiv:2007.11150), r²SCAN put the d states of Zn and Cd 1.6 to 3.2 eV too high.", "Energies are from the Fermi level, and states are counted down to −12 eV, or −17 for Zn 3d and B 2p. A shell may have gaps between its marks, so its centre is a mean and needn't be a level. Weight in a distant band can pull a mark far out, and the centre too.", "Densities of states are of both spins, and are converged to about 5%, except beside narrow peaks and in dips. Those at the Fermi level are averaged over about 0.1 eV, so beside a steep edge they take in its tail.", "The rest of the states lies in shells that aren't named, such as most elements' outer s, or in no orbital, as between the atoms. Most metals' empty p shells aren't projected on, so their neighbours' counts and shares take in part of that weight."], "values": {"filled_shells": {"Ru 4d": {"electrons_per_atom": 7.4, "centre_eV": -2.72, "lower_mark_eV": -6.1, "upper_mark_eV": -0.5}, "Zn 3d": {"electrons_per_atom": 9.9, "centre_eV": -7.12, "lower_mark_eV": -7.5, "upper_mark_eV": -6.2}, "B 2p": {"electrons_per_atom": 2.4, "centre_eV": -4.13, "lower_mark_eV": -6.8, "upper_mark_eV": -1.4}}, "states_at_the_fermi_level_per_eV_per_atom": 0.44, "mean_states_per_eV_per_atom_in_ranges_from_the_fermi_level": {"−1.5 to 0 eV": 0.81, "−0.3 to 0 eV": 0.61, "0 to 0.3 eV": 0.37, "0 to 1.5 eV": 0.41}, "shares_at_the_fermi_level_percent": {"Ru 4d": 89, "B 2p": 4, "Zn 3d": 1, "the rest": 6}, "states_at_the_fermi_level_per_eV_per_atom_of_its_element": {"Ru 4d": 0.79, "Zn 3d": 0.025, "B 2p": 0.065}}, "structure": {"cell": {"a": 2.878, "b": 11.087, "c": 5.891}, "sites": [["Ru", "8f", 0, 0.1478, 0.0023], ["Zn", "4c", 0, 0.5022, 0.25], ["B", "4c", 0, 0.2882, 0.25]], "relaxed_in": "r²SCAN", "starting_structure": "a calculated one from the Alexandria database"}, "ground_state": {"method": "r²SCAN", "program": "our DFT code", "energy_above_hull_meV_per_atom": 17, "magnetic_order": "none"}, "notes_on_the_results": {"notes": ["Within 1.5 eV of the Fermi level the density of states, per eV and atom and averaged over about 0.1 eV, is highest (1.00) at −0.50 eV. Within 1.5 eV of the Fermi level it is lowest (0.27) at +0.35 eV."]}, "run_times": {"this_property": ["Our DFT code, r²SCAN single point with density of states (8 atoms, 1,014 k-points, 5,819-point k-mesh for the density of states): 33 s on 16 vCPUs (AMD EPYC)."]}}